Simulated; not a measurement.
{"formula": "La2Ni3In5", "space_group": "Cmc2_1", "property": "electric field gradients and quadrupole couplings", "method": {"name": "r²SCAN", "program": "our DFT code", "known_error": "In our tests on 74 crystals, 83 quadrupole couplings of various elements lay typically 10% from the measured ones, and within 25% four times in five, though small ones can be far off."}, "notes": ["The gradients are for atoms at rest. Vzz is the tensor's principal value of largest size. A coupling is the size of eQVzz/h, for the isotope's tabulated quadrupole moment Q (Stone, IAEA, INDC(NDS)-0833, 2021). A site's number counts its element's sites in the structure's order.", "Spin–orbit coupling is left out, which can move the gradients at and beside In. In our tests it moved some heavy elements' by next to nothing, and Bi's in Bi₂Se₃ by over half."], "caution": "Some of these results are doubtful; see the notes after them.", "values": {"sites": {"La1": {"Vzz_1e21_V_per_m2": 14.8, "asymmetry": 0.0, "isotope": "139La", "quadrupole_coupling_size_MHz": 73.6, "highest_NQR_line_MHz": 15.8}, "La2": {"Vzz_1e21_V_per_m2": 9.99, "asymmetry": 0.74, "isotope": "139La", "quadrupole_coupling_size_MHz": 49.8, "highest_NQR_line_MHz": 10.0}, "Ni1": {"Vzz_1e21_V_per_m2": 7.82, "asymmetry": 0.37, "isotope": "61Ni", "quadrupole_coupling_size_MHz": 30.6, "highest_NQR_line_MHz": 15.6}, "Ni2": {"Vzz_1e21_V_per_m2": 1.4, "asymmetry": 0.09, "isotope": "61Ni", "quadrupole_coupling_size_MHz": 5.48, "highest_NQR_line_MHz": 2.74}, "Ni3": {"Vzz_1e21_V_per_m2": -1.44, "asymmetry": 0.14, "isotope": "61Ni", "quadrupole_coupling_size_MHz": 5.64, "highest_NQR_line_MHz": 2.83}, "In1": {"Vzz_1e21_V_per_m2": 12.8, "asymmetry": 0.5, "Vzz_axis": "at 87° to its shortest bond (to Ni)", "isotope": "115In", "quadrupole_coupling_size_MHz": 240, "highest_NQR_line_MHz": 39.1}, "In2": {"Vzz_1e21_V_per_m2": -7.58, "asymmetry": 0.43, "Vzz_axis": "at 36° to its shortest bond (to Ni)", "isotope": "115In", "quadrupole_coupling_size_MHz": 141, "highest_NQR_line_MHz": 23.2}, "In3": {"Vzz_1e21_V_per_m2": 8.98, "asymmetry": 0.79, "Vzz_axis": "at 45° to its shortest bond (to Ni)", "isotope": "115In", "quadrupole_coupling_size_MHz": 168, "highest_NQR_line_MHz": 26.5}, "In4": {"Vzz_1e21_V_per_m2": -17.5, "asymmetry": 0.39, "Vzz_axis": "at 20° to its shortest bond (to Ni)", "isotope": "115In", "quadrupole_coupling_size_MHz": 327, "highest_NQR_line_MHz": 53.9}, "In5": {"Vzz_1e21_V_per_m2": -6.61, "asymmetry": 0.24, "Vzz_axis": "towards a neighbouring Ni", "isotope": "115In", "quadrupole_coupling_size_MHz": 123, "highest_NQR_line_MHz": 20.5}}}, "structure": {"cell": {"a": 4.477, "b": 25.999, "c": 7.316}, "sites": [["La", "4a", 0, 0.0317, 0], ["La", "4a", 0, 0.3267, 0.1045], ["Ni", "4a", 0, 0.1094, 0.7681], ["Ni", "4a", 0, 0.2689, 0.6132], ["Ni", "4a", 0, 0.452, 0.7929], ["In", "4a", 0, 0.0941, 0.4009], ["In", "4a", 0, 0.2055, 0.9121], ["In", "4a", 0, 0.2108, 0.3089], ["In", "4a", 0, 0.3704, 0.5688], ["In", "4a", 0, 0.4507, 0.1655]], "relaxed_in": "r²SCAN", "starting_structure": "a calculated one from the Alexandria database"}, "ground_state": {"method": "r²SCAN", "program": "our DFT code", "energy_above_hull_meV_per_atom": 43, "magnetic_order": "none"}, "notes_on_the_results": {"notes": ["By Löwdin's projections, In1's p orbital along the axis of Vzz holds 0.63 electrons, and the two across it 0.79 each on average; In3's p orbital along the axis of Vzz holds 0.66 electrons, and the two across it 0.77 each on average; In4's p orbital along the axis of Vzz holds 0.80 electrons, and the two across it 0.61 each on average. These counts move charge from anions to cations, so they compare only between sites with like neighbours, and to about 0.03 electron. In our tests an imbalance of under 0.2 electron followed the gradient poorly.", "The gradient at Ni1, Ni2 and Ni3 is less sure than the known error says. In our repeats of gradients over 0.3 × 10²¹ V/m² that passed our other checks, our DFT code's and VASP's sizes differed by over a quarter at 17 of 48 sites of Ni and 12 of 44 of Ir, against 4% of all others.", "At La1, La2, Ni1, Ni2 and Ni3, a coarser mesh of k-points may change the gradient by up to a quarter, or by 0.04 × 10²¹ V/m² where it is small."]}, "run_times": {"this_property": ["Our DFT code, r²SCAN single point with electric field gradients, 2 runs (20 atoms): 1.7 min (288 k-points) and 3.0 min (450 k-points) on 16 vCPUs (Intel Xeon).", "Our DFT code, r²SCAN single point (20 atoms, 288 k-points): 47 s on 16 vCPUs (AMD EPYC).", "Together these used 89 vCPU-minutes."]}}